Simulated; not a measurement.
{"formula": "Y4Si2O7S3", "space_group": "I4_1/amd", "property": "surface energy and band edges", "of": {"face": "(0 0 1)", "termination": "half a plane of S, with 4 O at 0.57 Å beneath it as cut"}, "method": {"name": "r²SCAN on a slab, with HSE06 for the band edges that are marked so", "program": "dft", "known_error": "In our tests on ten faces, ionisation energies were on average 0.4 eV off in HSE06 and 0.8 in r²SCAN, and up to 1.1 and 1.7 too low (MgO), and seven faces' affinities 0.3 and 0.4 eV off on average, and up to 0.9 and 1.2; the surface energy is untested."}, "notes": ["The cut leaves half of one plane on each side, and a face that ends in a whole plane can have very different values.", "The cut breaks 8.8 Y–O (2.28 to 2.37 Å) and 8.8 Y–S (2.77 to 3.34 Å) bonds per nm², for the two new faces together.", "The slab is bare and stoichiometric. A learned potential (PET-OMat) chose its cut and starting positions, from which r²SCAN relaxed it, with its middle held. A reconstruction may have been missed.", "The remaining notes are on the crystal's structure and ground state.", "The gap in r²SCAN is typically 20 to 30% too narrow, by our tests."], "structure": {"origin_choice": 2, "cell": {"a": 11.674, "c": 13.638}, "sites": [["Y", "16g", 0.1718, 0.4218, 0.875], ["Y", "16h", 0, 0.0136, 0.3409], ["Si", "16h", 0, 0.1249, 0.0961], ["O", "8e", 0, 0.25, 0.1482], ["O", "16h", 0, 0.0178, 0.1738], ["O", "32i", 0.1224, 0.1089, 0.0415], ["S", "4a", 0, 0.75, 0.125], ["S", "4b", 0, 0.25, 0.375], ["S", "16f", 0.3535, 0, 0]], "relaxed_in": "r²SCAN", "starting_structure": "a measured one from the Crystallography Open Database", "slab": {"atoms": 192, "thickness_A": 20.5, "surface_cell": {"a": 11.67, "b": 11.67, "gamma": 90.0}}}, "values": {"surface_energy_J_per_m2": 0.81, "ionisation_energy_eV": 6.24, "electron_affinity_eV": 3.28, "ionisation_energy_hse06_eV": 6.64, "electron_affinity_hse06_eV": 3.11, "gap_at_face_eV": 2.97, "tensile_surface_stress_averaged_over_directions_N_per_m": 1.8, "outer_atoms_move_out_from_slab_middle_A": {"S": -0.18}}, "ground_state": {"method": "r²SCAN", "program": "dft", "energy_above_hull_meV_per_atom": 0, "magnetic_order": "none"}, "run_times": {"this_property": ["The learned potential PET-OMat, first guess at the structure, which DFT may not use (64 atoms): 15 s on 4 vCPUs (AMD EPYC).", "The learned potential PET-OMat, screening and relaxations of candidate slabs, 5 runs: from 10 s (at most 128 atoms) to 29 min (at most 200 atoms, 6 faces) on 16 vCPUs, summing to 68 min.", "r²SCAN relaxation in a fixed cell, 7 runs (cell with vacuum): from 59 s (128 atoms, 4 k-points, 7 steps) to 6.0 min (320 atoms, 2 k-points, 9 steps) on 16 vCPUs (AMD EPYC), summing to 18 min.", "r²SCAN single point, 10 runs: from 18 s (64 atoms, 20 k-points) to 8.7 min (320 atoms, 4 k-points, cell with vacuum) on 16 vCPUs, summing to 19 min.", "r²SCAN single point, 2 runs (64 atoms): 25 s (16 k-points) and 33 s (12 k-points) on 4 vCPUs (AMD EPYC).", "r²SCAN single point with band energies, 4 runs: from 10 s (64 atoms, 16 k-points, bands at 1 k-point) to 9.8 min (320 atoms, 4 k-points, bands at 14 k-points, cell with vacuum) on 16 vCPUs, summing to 16 min.", "r²SCAN single point with band energies (64 atoms, 2×2×2 k-mesh, bands at 1 k-point): 24 s on 4 vCPUs (AMD EPYC).", "HSE06 single point with band energies (64 atoms, 16 k-points, bands at 1 k-point): 53 s on 32 vCPUs (AMD EPYC).", "HSE06 single point, 2 runs (128 atoms, 4 k-points, cell with vacuum): 3.9 to 6.3 min each on 16 vCPUs (AMD EPYC).", "Together these used 36 vCPU-hours.", "These runs were for 4 cuts of its faces together."]}}